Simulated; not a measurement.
{"material": "amorphous Hf₇₆Al₂₄ oxide", "nominal_atomic_percent": {"Al": 8.33, "Hf": 26.39, "O": 65.28}, "how_its_cells_were_made": "The learned potential PET-MAD-S 1.6 cooled 6 melts of about 98 atoms (starting temperature 4100 to 4400 K) at 90 to 97 K/ps, with its pressure corrected to DFT's, to 45% of their starting temperature, and then to 300 K in a few ps. VASP, in r²SCAN+rVV10 without spin, then relaxed each glass's atoms and volume at 0 K. Springs kept the hot anions from pairing. So fast a quench leaves more disorder than a real glass has, and the composition may really crystallise or unmix.", "cell": "Number 5 of 6. One cell's values scatter about the glass's.", "atoms_in_the_cell": {"Al": 8, "Hf": 26, "O": 64}, "structure": {"method": "A learned potential's quench, last relaxed in r²SCAN+rVV10 by our DFT code.", "cubic_cell_side_angstrom": 10.59, "positions_angstrom": {"Al": [[6.0, 4.64, 10.21], [7.41, 8.68, 4.12], [7.66, 4.09, 8.01], [1.83, 5.51, 6.62], [1.73, 7.86, 5.44], [6.6, 6.06, 3.92], [2.78, 1.02, 8.58], [9.79, 0.33, 9.28]], "Hf": [[3.3, 3.35, 10.51], [9.64, 5.09, 5.28], [6.43, 1.72, 0.16], [4.53, 4.79, 7.37], [0.41, 2.94, 8.37], [1.36, 6.43, 9.82], [9.43, 7.02, 2.0], [4.03, 6.7, 1.48], [6.05, 1.02, 3.3], [6.66, 10.29, 8.32], [1.23, 4.72, 2.17], [9.08, 0.49, 6.09], [1.16, 1.01, 0.55], [9.29, 2.26, 3.18], [3.93, 9.88, 0.51], [0.86, 10.04, 3.48], [3.74, 4.98, 4.22], [7.12, 7.33, 10.04], [8.77, 10.19, 1.36], [6.59, 7.52, 6.67], [3.42, 10.23, 5.5], [3.81, 8.16, 8.37], [6.7, 3.38, 5.32], [9.27, 4.09, 10.57], [9.73, 8.07, 7.03], [1.61, 2.56, 5.42]], "O": [[10.01, 8.89, 2.56], [5.37, 9.23, 7.13], [5.7, 6.2, 0.39], [2.11, 0.88, 4.41], [9.56, 10.05, 7.78], [10.36, 10.05, 0.08], [9.97, 0.64, 4.31], [5.26, 2.78, 4.0], [0.48, 6.63, 6.1], [2.97, 1.12, 6.79], [2.73, 8.67, 6.73], [7.0, 5.6, 8.78], [0.04, 1.76, 6.69], [1.73, 2.89, 1.22], [7.7, 1.76, 4.49], [3.15, 1.28, 10.46], [7.33, 3.42, 9.92], [0.06, 7.41, 8.69], [7.76, 4.66, 4.08], [0.56, 6.48, 1.09], [0.68, 4.2, 6.65], [5.28, 0.58, 1.44], [8.37, 3.87, 6.36], [7.88, 7.17, 3.28], [5.22, 3.3, 0.71], [3.28, 9.95, 9.06], [2.84, 6.36, 5.42], [4.54, 4.46, 9.27], [2.13, 10.21, 1.64], [5.19, 5.71, 2.93], [7.92, 0.23, 10.01], [3.02, 7.66, 10.28], [7.42, 9.99, 3.0], [2.47, 2.93, 8.66], [2.67, 6.07, 2.89], [10.38, 0.95, 2.07], [0.6, 4.53, 9.91], [2.21, 3.72, 3.77], [5.56, 8.74, 9.79], [9.9, 3.73, 1.84], [6.08, 7.67, 4.77], [10.35, 5.81, 3.46], [8.45, 6.6, 6.26], [10.4, 3.28, 4.48], [4.41, 8.54, 1.87], [7.76, 1.62, 1.78], [9.86, 2.07, 9.99], [2.41, 8.91, 4.18], [6.07, 3.49, 7.3], [9.32, 4.09, 8.53], [0.24, 9.03, 5.51], [7.71, 8.28, 8.26], [8.2, 8.36, 0.76], [8.08, 9.18, 5.7], [7.47, 1.05, 7.13], [5.11, 10.51, 4.57], [2.76, 5.18, 0.61], [2.58, 6.04, 8.13], [8.45, 5.86, 0.51], [5.58, 5.21, 5.43], [5.47, 0.99, 9.2], [1.02, 0.9, 8.98], [3.14, 3.99, 6.14], [5.02, 6.73, 7.57]]}}, "density": {"method": "The volume that VASP's r²SCAN+rVV10 gave after the learned potential's quench.", "known_error": "It was 4% from the measured density (root mean square) in 45 oxide glasses and dense films.", "g_per_cm3": 8.22}, "thermal_conductivity": {"method": "Calculated by the harmonic theory of Allen and Feldman, in r²SCAN+rVV10 without spin, by our plane-wave PAW DFT code. That relaxed the cell's atoms again at its volume, to 0.003 eV/Å, and found its force constants by perturbation theory, at 500 eV and Γ. They were interpolated to 4×4×4 wavevectors, with the long-ranged forces of the Born charges. A mode's diffusivity sums its couplings to the others by the heat flux, and we gave that sum's delta function a Gaussian's standard deviation of 1.3 meV, which is four spacings of the lower half of the modes. The modes have Bose–Einstein statistics, and the structure is frozen at every temperature. Anharmonicity, the long free paths of sound waves, any electrons' heat and a film's interfaces are left out.", "known_error": "It usually reads low, and it failed its check on films. For about 55 bulk oxide glasses at room temperature, it gave a median 0.8 of the measured value, and 0.65 to 1.1 for eight in ten. About a quarter of those were measured as diffusivities, which we multiplied by our own heat capacities. For 19 oxide and nitride films the median was 0.8 too, but that range was 0.5 to 1.6, and it predicted the changes between one laboratory's films no better than assuming none. In–Zn and In–Ga–Zn oxides read 0.45 to 0.75, and no oxide of Hf or Zr could be checked. Other temperatures are nearly unchecked, and the cold values can be much lower still, as Si₃N₄'s was at 100 K.", "at_300_k_w_per_m_k": 0.796, "along_x_y_and_z_at_300_k_w_per_m_k": [0.735, 0.816, 0.839], "by_temperature_w_per_m_k": {"100 K": 0.372, "150 K": 0.522, "200 K": 0.641, "250 K": 0.731, "300 K": 0.796, "400 K": 0.881, "500 K": 0.928, "600 K": 0.957}}, "dielectric_response": {"method": "Perturbation theory in r²SCAN+rVV10 by our DFT code, on a shifted 2×2×2 mesh, with the ions' part from the harmonic modes at Γ. One soft mode can dominate that part in a cell.", "known_error": "These weren't themselves checked against measurements. In 356 oxide cells both constants were a median 2% above those of a method in VASP, whose static constant erred by about 25% against measured oxides. That one was 1.6 to 1.8 times too high for five of nine films with much La or Zr, and only 0.4 to 0.6 of the four highest measured constants, those of Nb₂O₅, SrTa₂O₆, LaLuO₃ and a bismuth borate.", "electronic_dielectric_constant": 4.02, "static_dielectric_constant": 18.6, "mean_born_charges_e": {"Al": 2.96, "Hf": 4.91, "O": -2.37}}, "run_times": ["r²SCAN+rVV10 relaxation, perturbation theory with a field and Allen–Feldman sums in our DFT code (98 atoms): 700 s on 16 vCPUs (AMD EPYC)."]}